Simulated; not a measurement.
{"formula": "Cu2MnGe", "space_group": "P4/mmm", "property": "orbital make-up of the electronic states", "method": {"name": "r²SCAN, with Löwdin's projections of the states", "program": "our DFT code", "known_error": "In our tests on 61 crystals, our DFT code and VASP agreed within 0.05 eV on a centre and 1 point on a share nine times in ten, but another choice of orbitals often changes a share by 10 to 60% of itself, and typically moves a centre by 0.1 eV, or by 0.3 for an early metal's d and 0.7 for a metal's p."}, "notes": ["Our DFT code projects the states on free atoms' orbitals, made orthogonal by Löwdin's method, and our own script averages over energy, so counts and shares are approximate.", "A shell's centre is the mean energy of the middle 80% of its filled states, over all its element's atoms, and its marks are the means around their 10% and 90% points. Its count includes its share of the bonds, so a formally empty shell has one too.", "Energies are from the Fermi level, and states are counted down to −12 eV, or −17 for Ge 4s and Ge 4p. A shell may have gaps between its marks, so its centre is a mean and needn't be a level. Weight in a distant band can pull a mark far out, and the centre too.", "Densities of states are of both spins, and are converged to about 5%, except beside narrow peaks and in dips. Those at the Fermi level are averaged over about 0.1 eV, so beside a steep edge they take in its tail.", "The rest of the states lies in shells that aren't named, such as most elements' outer s, or in no orbital, as between the atoms. Most metals' empty p shells aren't projected on, so their neighbours' counts and shares take in part of that weight.", "The remaining notes are on the crystal's structure and ground state.", "r²SCAN can give a metal moments that are too large, or that the real one lacks, and can choose the wrong order."], "values": {"filled_shells": {"Cu 3d": {"electrons_per_atom": 9.7, "centre_eV": -3.39, "lower_mark_eV": -4.7, "upper_mark_eV": -2.2}, "Mn 3d": {"electrons_per_atom": 5.7, "centre_eV": -3.02, "lower_mark_eV": -5.0, "upper_mark_eV": -1.1}, "Ge 4s": {"electrons_per_atom": 1.6, "centre_eV": -9.21, "lower_mark_eV": -11.3, "upper_mark_eV": -2.6}, "Ge 4p": {"electrons_per_atom": 3.4, "centre_eV": -4.1, "lower_mark_eV": -6.9, "upper_mark_eV": -0.9}}, "states_at_the_fermi_level_per_eV_per_atom": 0.28, "mean_states_per_eV_per_atom_in_ranges_from_the_fermi_level": {"−1.5 to 0 eV": 0.5, "−0.3 to 0 eV": 0.27, "0 to 0.3 eV": 0.28, "0 to 1.5 eV": 0.39}, "shares_at_the_fermi_level_percent": {"Mn 3d": 38, "Ge 4p": 23, "Cu 3d": 16, "Ge 4s": 3, "the rest": 20}, "states_at_the_fermi_level_per_eV_per_atom_of_its_element": {"Cu 3d": 0.09, "Mn 3d": 0.43, "Ge 4s": 0.03, "Ge 4p": 0.26}}, "structure": {"cell": {"a": 3.695, "c": 3.801}, "sites": [["Cu", "2e", 0, 0.5, 0.5], ["Mn", "1a", 0, 0, 0], ["Ge", "1c", 0.5, 0.5, 0]], "relaxed_in": "r²SCAN", "starting_structure": "a calculated one from the Alexandria database"}, "ground_state": {"method": "r²SCAN", "program": "our DFT code", "energy_above_hull_meV_per_atom": 14, "magnetic_order": "antiferromagnetic"}, "notes_on_the_results": {"notes": ["Within 1.5 eV of the Fermi level the density of states, per eV and atom and averaged over about 0.1 eV, is highest (0.82) at −1.40 eV. Within 1.5 eV of the Fermi level it is lowest (0.26) at −0.15 eV."]}, "run_times": {"this_property": ["Our DFT code, r²SCAN single point with density of states (8 atoms, 441 k-points, 2,873-point k-mesh for the density of states, spin-polarised): 10 s on 16 vCPUs (AMD EPYC)."]}}